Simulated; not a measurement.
{"formula": "V4O7", "space_group": "P-1", "property": "the elastic constants, and the bulk, shear and Young's moduli, in a hybrid", "method": {"name": "small strains in a hybrid, starting from the crystal as relaxed in r²SCANh", "program": "dft", "run_in": "r²SCANh", "as_run": ["The DFT code strained the relaxed crystal in r²SCANh. Its stresses aren't corrected for its coarse k-mesh, since r²SCAN may not hold this insulator's state."], "in_general": "The crystal is strained slightly along each independent direction, in the hybrid that relaxed it and its own magnetic order. Each cell's atoms are relaxed on a coarse k-mesh, and r²SCAN's change of stress on a fine one corrects for that, except in a magnetic or correlated insulator, or where a strain nearly closes r²SCAN's gap. The moduli are Hill's means at 0 K. The DFT code relaxes the crystal and each strained cell's atoms, and gives the stresses. Our own scripts combine them and fit the constants."}, "notes": ["The DFT code strained the relaxed crystal in r²SCANh. Its stresses aren't corrected for its coarse k-mesh, since r²SCAN may not hold this insulator's state."], "structure": {"cell": {"a": 5.534, "b": 6.826, "c": 6.94, "alpha": 63.33, "beta": 71.56, "gamma": 76.5}, "sites": [["V", "2i", 0.1937, 0.0965, 0.2562], ["V", "2i", 0.187, 0.1026, 0.7539], ["V", "2i", 0.275, 0.6326, 0.5925], ["V", "2i", 0.2774, 0.6251, 0.0894], ["O", "2i", 0.0302, 0.1692, 0.0149], ["O", "2i", 0.0861, 0.4012, 0.2506], ["O", "2i", 0.1652, 0.7722, 0.3021], ["O", "2i", 0.2002, 0.9441, 0.5733], ["O", "2i", 0.3571, 0.3286, 0.5932], ["O", "2i", 0.4044, 0.5246, 0.8498], ["O", "2i", 0.4516, 0.8902, 0.8712]], "relaxed_in": "r²SCANh", "starting_structure": "a measured one from the Crystallography Open Database"}, "values": {"bulk_modulus_in_GPa": 225, "shear_modulus_in_GPa": 97, "Young's_modulus_in_GPa": 255}, "notes_on_the_results": {"notes": ["Elastic constants in GPa (atoms relaxed under strains of about 1%, x along a and y in the plane of a and b): C₁₁ = 355, C₁₂ = 154, C₁₃ = 175, C₂₂ = 370, C₂₃ = 148, C₃₃ = 358, C₄₄ = 96.2, C₅₅ = 113, C₆₆ = 87.6, C₁₄ = −10.2, C₁₅ = −28.5, C₁₆ = −16.7, C₂₄ = −10.3, C₂₅ = −16.6, C₂₆ = −4.4, C₃₄ = 13.1, C₃₅ = 12.5, C₃₆ = 4.9, C₄₅ = 0.5, C₄₆ = 5.1, C₅₆ = −8.9.", "A polycrystal, by Hill's mean: bulk modulus 225 GPa, shear modulus 97.3 GPa, Young's modulus 255 GPa, Poisson's ratio 0.31."]}, "run_times": {"this_calculation": ["r²SCANh relaxation in a fixed cell for the elastic constants, 13 runs (22 atoms, 64 k-points, spin-polarised): from 50 min (3 steps) to 3.0 h (8 steps) on 16 vCPUs, summing to 23 h."]}}